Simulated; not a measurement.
{"formula": "BaAl2Ge2", "space_group": "I4/mmm", "property": "electric field gradients and quadrupole couplings", "method": {"name": "r²SCAN", "program": "dft", "known_error": "In our tests on 74 crystals, 83 quadrupole couplings of various elements lay typically 10% from the measured ones, and within 25% four times in five, though small ones can be far off."}, "notes": ["The gradients are for atoms at rest. Vzz is the tensor's principal value of largest size. A coupling is the size of eQVzz/h, for the isotope's tabulated quadrupole moment Q (Stone, IAEA, INDC(NDS)-0833, 2021).", "The remaining notes are on the crystal's structure and ground state.", "A crystal with this formula and space group has been made, but this one began from another, predicted structure, and needn't have the same arrangement of atoms."], "caution": "Some of these results are doubtful; see the notes after them.", "values": {"sites": {"Ba": {"Vzz_1e21_V_per_m2": -0.89, "asymmetry": 0.0, "isotope": "137Ba", "quadrupole_coupling_size_MHz": 5.09, "highest_NQR_line_MHz": 2.54}, "Al": {"Vzz_1e21_V_per_m2": -1.28, "asymmetry": 0.0, "Vzz_axis": "along c (towards a neighbouring Al)", "isotope": "27Al", "quadrupole_coupling_size_MHz": 4.55, "highest_NQR_line_MHz": 1.36}, "Ge": {"Vzz_1e21_V_per_m2": -10.3, "asymmetry": 0.0, "isotope": "73Ge", "quadrupole_coupling_size_MHz": 48.8, "highest_NQR_line_MHz": 8.13}}}, "structure": {"cell": {"a": 4.768, "c": 10.244}, "sites": [["Ba", "2a", 0, 0, 0], ["Al", "4e", 0, 0, 0.3682], ["Ge", "4d", 0, 0.5, 0.25]], "relaxed_in": "r²SCAN", "starting_structure": "a calculated one from the Alexandria database"}, "ground_state": {"method": "r²SCAN", "program": "dft", "energy_above_hull_meV_per_atom": 106, "magnetic_order": "none"}, "notes_on_the_results": {"notes": ["By Löwdin's projections, Al's p orbital along the axis of Vzz holds 0.74 electrons, and the two across it 0.64 each on average. These counts move charge from anions to cations, so they compare only between sites with like neighbours, and to about 0.03 electron. In our tests an imbalance of under 0.2 electron followed the gradient poorly.", "At Ba and Ge, a coarser mesh of k-points may change the gradient by up to a quarter, or by 0.04 × 10²¹ V/m² where it is small.", "The remaining notes are on the crystal's structure and ground state.", "The crystal lies 106 meV per atom above another structure of this formula, a measured one (COD 1532737) in space group Pnma."]}, "run_times": {"this_property": ["r²SCAN single point with electric field gradients, 2 runs (5 atoms): 18 s (1,600 k-points) and 46 s (3,456 k-points) on 4 vCPUs (Intel Xeon).", "r²SCAN single point (5 atoms, 864 k-points): 7 s on 4 vCPUs (AMD EPYC).", "Together these used 4.7 vCPU-minutes."]}}